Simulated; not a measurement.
{"formula": "CsAuH4", "space_group": "C2/c", "property": "orbital make-up of the electronic states", "method": {"name": "r²SCAN, with Löwdin's projections of the states", "program": "our DFT code", "known_error": "In our tests on 61 crystals, our DFT code and VASP agreed within 0.05 eV on a centre and 1 point on a share nine times in ten, but another choice of orbitals often changes a share by 10 to 60% of itself, and typically moves a centre by 0.1 eV, or by 0.3 for an early metal's d and 0.7 for a metal's p."}, "notes": ["Our DFT code projects the states on free atoms' orbitals, made orthogonal by Löwdin's method, and our own script averages over energy, so counts and shares are approximate.", "A shell's centre is the mean energy of the middle 80% of its filled states, over all its element's atoms, and its marks are the means around their 10% and 90% points. Its count includes its share of the bonds, so a formally empty shell has one too.", "Energies are from the valence-band top, and states are counted down to −12 eV, or −17 for Cs 5p. A shell may have gaps between its marks, so its centre is a mean and needn't be a level. Weight in a distant band can pull a mark far out, and the centre too.", "The shares of the highest filled and the lowest empty state are means over any states that are degenerate with them. Those within 0.3 eV can differ, since a flatter band nearby can outweigh that state.", "The empty d shell of Cs isn't projected on, so the other atoms' shares take in part of that weight.", "These states are calculated without spin–orbit coupling, which would split Au 5d and Cs 5p.", "The remaining notes are on the crystal's structure and ground state.", "The gap in r²SCAN is typically 20 to 30% too narrow, by our tests."], "caution": "Some of these results are doubtful; see the notes after them.", "structure": {"cell": {"a": 10.352, "b": 5.63, "c": 8.846, "beta": 108.93}, "sites": [["Cs", "4e", 0, 0.213, 0.25], ["Au", "4c", 0.25, 0.25, 0], ["H", "8f", 0.0861, 0.2979, 0.9338], ["H", "8f", 0.2231, 0.0107, 0.0893]], "relaxed_in": "r²SCAN", "starting_structure": "a calculated one, made by putting other elements into a structure from the Materials Project or the Crystallography Open Database and relaxing it with the learned potential PET-OMat"}, "values": {"filled_shells": {"Cs 5p": {"electrons_per_atom": 6.0, "centre_eV": -6.44, "lower_mark_eV": -6.7, "upper_mark_eV": -5.9}, "Au 5d": {"electrons_per_atom": 9.4, "centre_eV": -2.62, "lower_mark_eV": -5.2, "upper_mark_eV": -1.5}, "H 1s": {"electrons_per_atom": 1.3, "centre_eV": -1.47, "lower_mark_eV": -5.4, "upper_mark_eV": -0.2}}, "shares_within_0.3_eV_of_the_valence_band_top_percent": {"H 1s": 94, "Au 5d": 1, "the rest": 5}, "shares_within_0.3_eV_of_the_conduction_band_bottom_percent": {"H 1s": 31, "Au 5d": 8, "the rest": 62}, "shares_of_the_highest_filled_state_percent": {"H 1s": 96, "the rest": 4}, "shares_of_the_lowest_empty_state_percent": {"H 1s": 31, "Au 5d": 8, "the rest": 61}}, "ground_state": {"method": "r²SCAN", "program": "our DFT code", "energy_above_hull_meV_per_atom": 36, "magnetic_order": "none"}, "notes_on_the_results": {"notes": ["The highest energy at which Cs 5p holds most of the states is −6.25 eV, and the next band begins 0.90 eV above that.", "The rest of the states lies in shells that aren't named, such as most elements' outer s, or in no orbital, as between the atoms. At the conduction-band bottom it is so large that the named shells are a poor description. Most metals' empty p shells aren't projected on, so their neighbours' counts and shares take in part of that weight."]}, "run_times": {"this_property": ["Our DFT code, r²SCAN single point with density of states (12 atoms, 75 k-points, 1,008-point k-mesh for the density of states): 28 s on 16 vCPUs (Intel Xeon)."]}}